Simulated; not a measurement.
{"formula": "ZrPd9Au2", "space_group": "P4/mmm", "property": "orbital make-up of the electronic states", "method": {"name": "r²SCAN, with Löwdin's projections of the states", "program": "our DFT code", "known_error": "In our tests on 61 crystals, our DFT code and VASP agreed within 0.05 eV on a centre and 1 point on a share nine times in ten, but another choice of orbitals often changes a share by 10 to 60% of itself, and typically moves a centre by 0.1 eV, or by 0.3 for an early metal's d and 0.7 for a metal's p."}, "notes": ["Our DFT code projects the states on free atoms' orbitals, made orthogonal by Löwdin's method, and our own script averages over energy, so counts and shares are approximate.", "A shell's centre is the mean energy of the middle 80% of its filled states, over all its element's atoms, and its marks are the means around their 10% and 90% points. Its count includes its share of the bonds, so a formally empty shell has one too.", "Energies are from the Fermi level, and states are counted down to −12 eV, or −17 for Zr 4d. A shell may have gaps between its marks, so its centre is a mean and needn't be a level. Weight in a distant band can pull a mark far out, and the centre too.", "Densities of states are of both spins, and are converged to about 5%, except beside narrow peaks and in dips. Those at the Fermi level are averaged over about 0.1 eV, so beside a steep edge they take in its tail.", "The rest of the states lies in shells that aren't named, such as most elements' outer s, or in no orbital, as between the atoms. Most metals' empty p shells aren't projected on, so their neighbours' counts and shares take in part of that weight.", "These states are calculated without spin–orbit coupling, which would split Au 5d."], "values": {"filled_shells": {"Zr 4d": {"electrons_per_atom": 2.7, "centre_eV": -3.14, "lower_mark_eV": -5.0, "upper_mark_eV": -1.0}, "Pd 4d": {"electrons_per_atom": 9.3, "centre_eV": -2.51, "lower_mark_eV": -4.7, "upper_mark_eV": -0.6}, "Au 5d": {"electrons_per_atom": 9.7, "centre_eV": -4.05, "lower_mark_eV": -5.3, "upper_mark_eV": -1.3}}, "states_at_the_fermi_level_per_eV_per_atom": 0.72, "mean_states_per_eV_per_atom_in_ranges_from_the_fermi_level": {"−1.5 to 0 eV": 1.53, "−0.3 to 0 eV": 1.1, "0 to 0.3 eV": 0.51, "0 to 1.5 eV": 0.32}, "shares_at_the_fermi_level_percent": {"Pd 4d": 83, "Au 5d": 3, "Zr 4d": 3, "the rest": 10}, "states_at_the_fermi_level_per_eV_per_atom_of_its_element": {"Zr 4d": 0.28, "Pd 4d": 0.8, "Au 5d": 0.15}}, "structure": {"cell": {"a": 3.979, "c": 11.914}, "sites": [["Zr", "1a", 0, 0, 0], ["Pd", "1c", 0.5, 0.5, 0], ["Pd", "2e", 0, 0.5, 0.5], ["Pd", "2h", 0.5, 0.5, 0.3312], ["Pd", "4i", 0, 0.5, 0.1645], ["Au", "2g", 0, 0, 0.3357]], "relaxed_in": "r²SCAN", "starting_structure": "a calculated one from the Alexandria database"}, "ground_state": {"method": "r²SCAN", "program": "our DFT code", "energy_above_hull_meV_per_atom": 15, "magnetic_order": "none"}, "notes_on_the_results": {"notes": ["Within 1.5 eV of the Fermi level the density of states, per eV and atom and averaged over about 0.1 eV, is highest (1.92) at −1.25 eV. Within 1.5 eV of the Fermi level it is lowest (0.15) at +1.45 eV."]}, "run_times": {"this_property": ["Our DFT code, r²SCAN single point with density of states (12 atoms, 243 k-points, 1,734-point k-mesh for the density of states): 19 s on 16 vCPUs (AMD EPYC)."]}}